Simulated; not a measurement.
{"formula": "ScAg8Zn2", "space_group": "C2/m", "property": "Bader charges", "method": {"name": "r²SCAN, with Bader's analysis of the density", "program": "our DFT code", "known_error": "In our tests on over 100 crystals, our DFT code's and VASP's mean charges of an element differed by 0.01 e in the median, and by about 0.3 e at most, in perchlorates, where our DFT code's match a calculation with all the electrons."}, "notes": ["Sites are numbered by element in the order of the structure's list, and are given only where an element's atoms differ by 0.05 e or more.", "A Bader charge is not an oxidation state: in a salt it's usually smaller, and in an alloy it also counts how the atoms share the space.", "Our own script averages the atoms' charges, and gives any maximum of the density on a bond between two like atoms of a non-metal or metalloid to those atoms.", "Electrons between the atoms, as in an electride, count as an atom's unless the density has a maximum there."], "values": {"mean_charges_e": {"Sc": 1.6, "Ag": -0.28, "Zn": 0.3}, "charges_of_unlike_sites_e": {"Ag1": -0.22, "Ag2": -0.22, "Ag3": -0.38, "Ag4": -0.28}, "mean_basin_volumes_Å3": {"Sc": 11.2, "Ag": 18.5, "Zn": 13.6}}, "structure": {"cell": {"a": 14.409, "b": 4.125, "c": 6.626, "beta": 108.95}, "sites": [["Sc", "2a", 0, 0, 0], ["Ag", "4i", 0.0993, 0, 0.4669], ["Ag", "4i", 0.1832, 0, 0.9196], ["Ag", "4i", 0.3562, 0, 0.7927], ["Ag", "4i", 0.4531, 0, 0.2715], ["Zn", "4i", 0.2738, 0, 0.3542]], "relaxed_in": "r²SCAN", "starting_structure": "a calculated one from the Alexandria database"}, "ground_state": {"method": "r²SCAN", "program": "our DFT code", "energy_above_hull_meV_per_atom": 40, "magnetic_order": "none"}, "run_times": {"this_property": ["Our DFT code, r²SCAN single point with Bader charges (11 atoms, 512 k-points): 33 s on 16 vCPUs (Intel Xeon)."]}}